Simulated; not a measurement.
{"formula": "CaAlPO", "space_group": "Pmc2_1", "property": "electronic permittivity and Born charges", "method": {"name": "HSE06 perturbation theory, with the ions held, on the structure from r²SCAN", "program": "dft", "known_error": "In our tests of HSE06 on 19 crystals without moments, the electronic permittivity was typically 2% from the measured one, and at worst 35% too low."}, "notes": ["The indices and the reflectance, at normal incidence, hold well below the gap and above the vibrations, and the polarisability is by Clausius and Mossotti's relation. A single permittivity is a mean over directions, and the single index and the reflectance follow from the mean electronic permittivity. The principal indices are listed lowest first, and the birefringence is their spread.", "Tensors have x along a and y in the plane of a and b, and a Born tensor is that of the atom at its site's listed position, with a row for each direction of the field.", "The structure's stability wasn't tested in HSE06.", "The remaining notes are on the crystal's structure and ground state.", "The gap in r²SCAN is typically 20 to 30% too narrow, by our tests."], "caution": "The crystal's structure or ground state is in some doubt; see the notes after the results.", "values": {"electronic_permittivity": 4.81, "refractive_index": 2.19, "principal_refractive_indices": [2.146, 2.152, 2.276], "birefringence": 0.13, "reflectance_below_the_gap": 0.139, "electronic_polarisability_Å3_per_formula_unit": 10.2, "electronic_permittivity_tensor": [[5.18, 0, 0], [0, 4.6, 0], [0, 0, 4.63]], "born_charges_e": [{"site": "Ca", "mean": 2.26, "tensor": [[1.78, 0, 0], [0, 2.41, 0.09], [0, 0.2, 2.58]]}, {"site": "Al", "mean": 2.57, "tensor": [[3.45, 0, 0], [0, 2.11, -0.23], [0, -0.03, 2.16]]}, {"site": "P", "mean": -2.35, "tensor": [[-2.8, 0, 0], [0, -2.09, 0.02], [0, 0, -2.17]]}, {"site": "O", "mean": -2.48, "tensor": [[-2.43, 0, 0], [0, -2.43, 0.7], [0, 0.59, -2.57]]}]}, "structure": {"cell": {"a": 3.979, "b": 6.786, "c": 5.634}, "sites": [["Ca", "2a", 0, 0.2122, 0], ["Al", "2b", 0.5, 0.3822, 0.4027], ["P", "2a", 0, 0.2164, 0.5012], ["O", "2b", 0.5, 0.3919, 0.0744]], "relaxed_in": "r²SCAN", "starting_structure": "a calculated one from the Open Quantum Materials Database"}, "ground_state": {"method": "r²SCAN", "program": "dft", "energy_above_hull_meV_per_atom": 69, "magnetic_order": "none"}, "notes_on_the_results": {"notes": ["The remaining notes are on the crystal's structure and ground state.", "In a separate calculation of its elastic constants at 0 K, a strain lowered the structure's energy, so it came out mechanically unstable. These values are for it undistorted."]}, "run_times": {"this_property": ["HSE06 single point (8 atoms, 36 k-points): 6 s on 16 vCPUs (Intel Xeon).", "HSE06 DFPT permittivity and Born charges with their ground state (8 atoms, 36 k-points, further k-points of its own for the field's response): 98 s on 16 vCPUs (Intel Xeon).", "Together these used 28 vCPU-minutes."]}}